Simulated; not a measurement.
{"formula": "BaGa4Se7", "space_group": "Pc", "property": "relaxed structure and ground state", "method": {"name": "r²SCAN0", "program": "dft", "in_general": "The crystal is relaxed with density functional theory in a plane-wave PAW code, using r²SCAN0, a hybrid of r²SCAN with a quarter of exact exchange, with spin. DFT starts from a learned potential's guess (PET-MAD or PET-OMat) where that lies near the starting structure, and from the starting structure too where the guess goes far. A few collinear magnetic orders are tried wherever a moment survives, and the relaxation keeps the starting symmetry unless such an order lowers it. All this is at 0 K, for perfectly ordered crystals, without zero-point energy, spin–orbit coupling, a Hubbard U or long-range dispersion forces. Here r²SCAN relaxes each crystal first and searches its magnetic orders. r²SCAN0 then relaxes it again on a coarser k-mesh, and its energy is corrected to the usual mesh by the change that r²SCAN shows between the two. In HSE06, where we tested it, that leaves an error of about 2 meV per atom in an insulator, and up to 20 in a metal. Where both functionals give a crystal no moments and a gap of over 0.15 eV, and r²SCAN shows that the coarser mesh displaces its structure, that is corrected in the same way.", "caveats": ["r²SCAN0 is meant for wide gaps. In our tests, those that it put under 5 eV were 0.8 eV too wide on average."]}, "values": {"volume_Å3_per_atom": 26.66, "density_g_per_cm3": 5.03, "formation_energy_eV_per_atom": -1.13, "band_gap_eV": 3.57, "least_direct_gap_eV": 3.57, "magnetic_order": "none"}, "structure": {"cell": {"a": 7.664, "b": 6.559, "c": 14.833, "beta": 120.9}, "sites": [["Ba", "2a", 0, 0.1347, 0], ["Ga", "2a", 0.0737, 0.3536, 0.3183], ["Ga", "2a", 0.3305, 0.1271, 0.8235], ["Ga", "2a", 0.5547, 0.346, 0.3035], ["Ga", "2a", 0.5652, 0.4799, 0.0443], ["Se", "2a", 0.2366, 0.4086, 0.5011], ["Se", "2a", 0.2379, 0.4686, 0.7388], ["Se", "2a", 0.4649, 0.0202, 0.225], ["Se", "2a", 0.5631, 0.1274, 0.0069], ["Se", "2a", 0.7448, 0.4706, 0.7373], ["Se", "2a", 0.776, 0.3633, 0.4879], ["Se", "2a", 1.0031, -0.0064, 0.7716]], "relaxed_in": "r²SCAN0", "starting_structure": "a measured one from the Crystallography Open Database", "before_relaxation": {"space_group": "Pc", "cell": {"a": 7.625, "b": 6.511, "c": 14.702, "beta": 121.24}, "sites": [["Ba", "2a", 0, 0.1465, 0], ["Ga", "2a", 0.0712, 0.3417, 0.3184], ["Ga", "2a", 0.3265, 0.1368, 0.8212], ["Ga", "2a", 0.5567, 0.3341, 0.3055], ["Ga", "2a", 0.5639, 0.4928, 0.0464], ["Se", "2a", 0.2354, 0.3901, 0.5042], ["Se", "2a", 0.2345, 0.4822, 0.7367], ["Se", "2a", 0.4666, 0.008, 0.2231], ["Se", "2a", 0.558, 0.1367, 0.0075], ["Se", "2a", 0.747, 0.4693, 0.7423], ["Se", "2a", 0.7815, 0.3494, 0.4932], ["Se", "2a", 0.9936, 0.0052, 0.7657]]}}, "measured": ["Measured at 93 K: a = 7.625 Å, b = 6.511 Å, c = 14.702 Å and β = 121.24° (Yao et al., Inorganic Chemistry, 2010; COD 4316718). The relaxed volume is 2.5% larger. In the measured cell, the relaxed fractional coordinates put every atom within 0.13 Å of its measured place."], "notes_on_the_results": {"notes": ["Relaxed BaGa₄Se₇: space group Pc, 24 atoms in the primitive cell, 26.66 Å³ per atom, 5.03 g/cm³", "Neighbours: Ba has 12 Se at 3.40 to 4.27 Å [BaSe₁₂ anticuboctahedron; 1 more Se at 4.99 Å]. Ga1, Ga2, Ga3 and Ga4 have 4 Se at 2.36 to 2.49 Å [GaSe₄ tetrahedron, angles 99 to 126°]. Se1, Se3 and Se7 have 2 Ga at 2.36 to 2.38 Å (100 to 103° apart) and 2 Ba (1 at 3.49 to 3.52 and 1 at 3.99 to 4.16 Å). Se2 and Se5 have 3 Ga at 2.42 to 2.49 Å and 1 Ba at 4.00 Å. Se4 has 2 Ga at 2.37 and 2.38 Å (100° apart) and 1 Ba at 3.40 Å. Se6 has 2 Ga at 2.37 and 2.40 Å (102° apart) and 2 Ba at 3.65 and 3.68 Å. The shortest Ga–Ga distance is 3.63 Å.", "Formation energy: −1.130 eV per atom, from bcc Ba (space group Im-3m), α-Ga (space group Cmce) and trigonal Se (space group P3_121).", "Magnetism: no moments.", "r²SCAN had relaxed the crystal to 26.92 Å³ per atom.", "Band gap (r²SCAN0): 3.57 eV, direct, at Γ. On this structure r²SCAN's gap is 2.16 eV, and direct. r²SCAN0 is meant for wide gaps. In our tests, those that it put under 5 eV were 0.8 eV too wide on average."]}, "run_times": {"this_calculation": ["The learned potential PET-MAD, first guess at the structure, which DFT may not use (24 atoms): 13 s on 4 vCPUs (AMD EPYC).", "r²SCAN single point, 3 runs (24 atoms): from 32 s (18 k-points, spin-polarised) to 69 s (64 k-points) on 16 vCPUs, summing to 2.2 min.", "r²SCAN single point (24 atoms, 8 k-points): 21 s on 4 vCPUs (Intel Xeon).", "r²SCAN relaxation (24 atoms, 18 k-points, 7 steps): 37 s on 16 vCPUs (AMD EPYC).", "r²SCAN0 relaxation (24 atoms, 8 k-points, 7 steps): 3.1 min on 16 vCPUs (AMD EPYC).", "r²SCAN single point with band energies (24 atoms, 18 k-points, bands at 66 k-points): 97 s on 16 vCPUs (Intel Xeon).", "r²SCAN single point with band energies (24 atoms, 18 k-points, bands at 5 k-points): 40 s on 4 vCPUs (Intel Xeon).", "r²SCAN0 single point with band energies (24 atoms, 18 k-points, bands at 2 k-points): 63 s on 32 vCPUs (AMD EPYC).", "Together these used 2.7 vCPU-hours."]}}